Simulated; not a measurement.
{"formula": "BaSnO3", "space_group": "Pm-3m", "property": "relaxed structure and ground state", "method": {"name": "r²SCAN0", "program": "dft", "in_general": "The crystal is relaxed with density functional theory in a plane-wave PAW code, using r²SCAN0, a hybrid of r²SCAN with a quarter of exact exchange, with spin. DFT starts from a learned potential's guess (PET-MAD or PET-OMat) where that lies near the starting structure, and from the starting structure too where the guess goes far. A few collinear magnetic orders are tried wherever a moment survives, and the relaxation keeps the starting symmetry unless such an order lowers it. All this is at 0 K, for perfectly ordered crystals, without zero-point energy, spin–orbit coupling, a Hubbard U or long-range dispersion forces. Here r²SCAN relaxes each crystal first and searches its magnetic orders. r²SCAN0 then relaxes it again on a coarser k-mesh, and its energy is corrected to the usual mesh by the change that r²SCAN shows between the two. In HSE06, where we tested it, that leaves an error of about 2 meV per atom in an insulator, and up to 20 in a metal. Where both functionals give a crystal no moments and a gap of over 0.15 eV, and r²SCAN shows that the coarser mesh displaces its structure, that is corrected in the same way."}, "structure": {"cell": {"a": 4.101}, "sites": [["Ba", "1a", 0, 0, 0], ["Sn", "1b", 0.5, 0.5, 0.5], ["O", "3c", 0, 0.5, 0.5]], "relaxed_in": "r²SCAN0", "starting_structure": "a measured one from the Crystallography Open Database", "before_relaxation": {"space_group": "Pm-3m", "cell": {"a": 4.108}, "sites": [["Ba", "1a", 0, 0, 0], ["Sn", "1b", 0.5, 0.5, 0.5], ["O", "3c", 0, 0.5, 0.5]]}}, "values": {"volume_Å3_per_atom": 13.79, "density_g_per_cm3": 7.32, "formation_energy_eV_per_atom": -2.469, "band_gap_eV": 4.06, "least_direct_gap_eV": 4.49, "magnetic_order": "none"}, "measured": ["Measured at an unlisted temperature: a = 4.108 Å (Megaw, Proceedings of the Physical Society, London 58, 133, 1946; COD 1538370). Cells that old were often given in kX units, and so may be 0.2% too short. The relaxed volume is 0.5% smaller."], "notes_on_the_results": {"notes": ["Relaxed BaSnO₃: space group Pm-3m, 5 atoms in the primitive cell, 13.79 Å³ per atom, 7.32 g/cm³", "Neighbours: Ba has 12 O at 2.90 Å [BaO₁₂ cuboctahedron]. Sn has 6 O at 2.05 Å [SnO₆ octahedron]. O has 2 Sn at 2.05 Å (180° apart) and 4 Ba at 2.90 Å. The shortest Ba–Sn distance is 3.55 Å.", "Formation energy: −2.469 eV per atom, from bcc Ba (space group Im-3m), grey Sn (space group Fd-3m) and O₂ molecules.", "Magnetism: no moments.", "r²SCAN had relaxed the crystal to 14.10 Å³ per atom.", "Band gap (r²SCAN0): 4.06 eV, indirect, from R to Γ. The least direct gap is 4.49 eV, at Γ. On this structure r²SCAN's gap is 1.86 eV, and its least direct gap is 2.33 eV."]}, "run_times": {"this_calculation": ["r²SCAN single point, 4 runs (5 atoms): from 3 s (9×9×9 k-mesh) to 17 s (128 k-points, spin-polarised) on 4 vCPUs (Intel Xeon), summing to 32 s.", "r²SCAN relaxation (5 atoms, 128 k-points, 3 steps): 4 s on 4 vCPUs (Intel Xeon).", "r²SCAN0 relaxation (5 atoms, 5×5×5 k-mesh, 4 steps): 84 s on 16 vCPUs (Intel Xeon).", "r²SCAN single point with band energies, 2 runs (5 atoms, 128 k-points): 2 s (bands at 4 k-points) and 9 s (bands at 49 k-points) on 4 vCPUs (Intel Xeon).", "r²SCAN0 single point (5 atoms, 128 k-points): 5 s on 16 vCPUs (Intel Xeon).", "Together these used 27 vCPU-minutes."]}}